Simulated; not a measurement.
{"formula": "MnPd2O6", "space_group": "P-31m", "property": "relaxed structure and formation energy", "method": {"name": "r²SCAN+rVV10", "program": "dft", "known_error": "On layered crystals in our tests, it missed measured formation enthalpies by 0.08 eV per atom and volumes by 1.9% on average. Its competing phases and elements may have used any of our builds. Put on one zero, their energies agreed within 0.13 meV per atom in nine of ten, but about one magnetic run in fifty ended in another state."}, "notes": ["A learned potential took the relaxation's first steps, and DFT finished it. No distortion of lower symmetry was looked for, except any that an order of spins or orbitals brings, so the crystal may be unstable against one.", "The hull is built from a list of measured and predicted phases of these elements, in the same method. Most of those were relaxed by a learned potential and then loosely by DFT, which in a few left the potential's cell as it was.", "In our tests the cohesive energies of 22 transition metals missed by 0.4 eV per atom on average, and a compound carries its elements' errors in proportion.", "Our list of phases has no other structure of this formula, so none was compared.", "Without a U, the gap in r²SCAN+rVV10 of a compound with moments on an open d shell can be several times too narrow.", "r²SCAN+rVV10 can choose the wrong magnetic order, or give one to a crystal that really has none."], "caution": "Some of these results are doubtful; see the notes after them.", "structure": {"cell": {"a": 5.163, "c": 4.27}, "sites": [["Mn", "1a", 0, 0, 0], ["Pd", "2c", "1/3", "2/3", 0], ["O", "6k", 0.3208, 0, 0.2256]], "relaxed_in": "r²SCAN+rVV10", "before_relaxation": {"source": "a calculated one from the Alexandria database", "space_group": "P-31m", "cell": {"a": 5.274, "c": 4.965}, "sites": [["Mn", "1a", 0, 0, 0], ["Pd", "2c", "1/3", "2/3", 0], ["O", "6k", 0.3233, 0, 0.197]]}}, "values": {"formation_energy_eV_per_atom": -0.959, "energy_above_hull_meV_per_atom": 70, "cohesive_energy_eV_per_atom": 4.23, "band_gap_eV": 1.17, "gap_is_direct": false, "least_direct_gap_eV": 1.83, "density_g_per_cm3": 6.13, "volume_Å3_per_atom": 10.95, "magnetic_order": "ferromagnetic", "kind_of_order_is_decided_in_this_method": false, "net_moment_μB_per_formula_unit": 3.0, "dimensions_of_bonding": 2, "is_polar": false, "nearest_neighbours_Å": {"Mn–O": 1.92, "Pd–O": 2.0}, "neighbours": {"Mn": "6 O at 1.92 Å [MnO₆ octahedron, angles 83 to 97°]", "Pd": "6 O at 2.00 Å [PdO₆ octahedron, angles 79 to 99°]", "O": "1 Mn at 1.92 Å and 2 Pd at 2.00 Å"}, "shortest_distances_of_other_pairs_Å": {"Mn–Pd": 2.98, "Pd–Pd": 2.98}, "lowest_mixture_of_other_formulas": [{"formula": "PdO2", "space_group": "Pnnm", "share_of_atoms": 0.667, "formation_energy_eV_per_atom": -0.506, "structure_is_by_analogy": true}, {"formula": "MnO2", "space_group": "P4_2/mnm", "share_of_atoms": 0.333, "formation_energy_eV_per_atom": -2.078, "structure_is_from": "the Materials Project"}], "energy_above_that_mixture_meV_per_atom": 70}, "notes_on_the_results": {"notes": ["Another state ties with parallel spins, which are shown by convention.", "Through its 6 O, Mn shares edges with 6 Pd. Through its 6 O, Pd shares edges with 3 Mn and 3 Pd.", "The strongest bonds, judged by their lengths, form layers, and the shortest contact between those is O–O at 2.87 Å.", "The formation energy is relative to antiferromagnetic δ-Mn (lower in r²SCAN+rVV10 than its usual form), fcc Pd (ferromagnetic in r²SCAN+rVV10, unlike the real metal; the moments lower that metal by about 10 meV per Pd atom) and O₂ molecules.", "The magnetic order is undecided, since the lowest states are too close to rank with confidence.", "The gap depends on the order: in r²SCAN+rVV10 and on the same k-points, another state, with opposed spins and no net moment, has a gap that is 0.20 eV wider.", "The band gap runs from the top of the valence bands at a point near k = (0.25, −0.12, 0.47) in the majority spin to the bottom of the conduction bands at a point near k = (0.66, −0.33, 0.36) in the other. The least direct gap within one spin lies at a point near k = (0.51, −0.24, 0.32). Here k is in the reciprocal axes of the conventional cell."]}, "run_times": {"relaxation_and_ground_state": ["The learned potential PET-OMat, first guess at the structure, which DFT may not use (9 atoms): 9 s on 4 vCPUs (AMD EPYC).", "r²SCAN+rVV10 single point, 11 runs: from 6 s (9 atoms, 80 k-points, light settings) to 13 s (18 atoms, 75 k-points, spin-polarised, light settings) on 4 vCPUs (AMD EPYC), summing to 1.7 min.", "r²SCAN+rVV10 single point, 6 runs (spin-polarised, light settings): from 10 s (36 atoms, 32 k-points) to 14 s (18 atoms, 96 k-points) on 16 vCPUs (AMD EPYC), summing to 70 s.", "r²SCAN+rVV10 relaxation, 4 runs (spin-polarised): from 8 s (9 atoms, 441 k-points, 2 steps) to 12 s (18 atoms, 245 k-points, 2 steps) on 16 vCPUs (AMD EPYC), summing to 39 s.", "r²SCAN+rVV10 relaxation (9 atoms, 96 k-points, spin-polarised, 2 steps): 9 s on 4 vCPUs (AMD EPYC).", "r²SCAN+rVV10 single point with band energies, 3 runs (9 atoms, 490 k-points, spin-polarised): from 7 s (bands at 33 k-points) to 10 s (bands at 84 k-points) on 16 vCPUs (AMD EPYC), summing to 25 s.", "Together these used 44 vCPU-minutes."]}}